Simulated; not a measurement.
{"formula": "ZrNiRhPt", "space_group": "Pmmm", "property": "optical response and colour of a metal", "method": {"name": "r²SCAN", "program": "dft", "known_error": "In our tests on 21 metals, its reflectance near 633 nm missed the measured one by 4 percentage points in the median, but by 19 to 28 in copper, TiN and AuAl₂, and in an earlier test by 38 in VN."}, "notes": ["The spectrum is that of independent particles, without local fields or spin–orbit coupling. The free electrons' damping isn't calculated, but taken as 0.1 eV. The transitions between bands are smeared by 0.1 eV, and their lifetimes, which would smooth peaks and dips, are left out.", "A reflectance is a flat surface's at normal incidence, and the colour is that of its mirror reflection in daylight. They and ε are means over polarisations. The film is free-standing and has that mean ε, and the sunlight is AM1.5G. The sphere is far smaller than the wavelength, and a value for a range is a mean over photon energy.", "These are the figures of the magnetic order that is given, and can change much with that order. The plasma energy and colour can be far off if the moments are false.", "The lowest plasmon is taken as the first energy at which ε₁ rises through zero with an ε₂ under 2, or under 5 if that zero is sharp. The strongest peak of energy loss can lie far higher. Over 8 eV ε₁ often grazes zero, so the plasmon can be many eV wide, and another zero could have counted. Its energy hasn't been tested against measurement.", "The remaining notes are on the crystal's structure and ground state.", "r²SCAN can give a metal moments that are too large, or that the real one lacks, and can choose the wrong order."], "values": {"unscreened_plasma_energy_of_free_electrons_eV": 4.33, "least_unscreened_plasma_energy_over_polarisations_eV": 3.9, "polarisation_of_plasmon_and_onset": "along c", "lowest_plasmon_eV": 13.57, "interband_onset_eV": null, "reflectance_percent": {"450 nm": 61, "550 nm": 60, "633 nm": 56, "650 nm": 55}, "permittivity_at_633_nm": {"ε1": 22, "ε2": 29}, "interband_ε2": {"0.5 eV": 13, "0.75 eV": 19, "1 eV": 21, "1.25 eV": 21, "1.5 eV": 19, "2 eV": 29, "3 eV": 27, "5 eV": 8.9}, "colour_CIELAB": {"L*": 82, "a*": -3, "b*": -2, "C*": 4}, "sunlight_absorbed_by_an_opaque_piece_percent": 44, "daylight_through_a_10_nm_film_percent": 10, "width_of_hyperbolic_range_eV": 0.0, "absorption_of_a_small_sphere_in_water_um2_per_um3": {"400 to 700 nm": 6.9, "700 to 1350 nm": 3.2}, "mean_interband_ε2_from_800_to_2500_nm": 20}, "structure": {"cell": {"a": 3.818, "b": 3.862, "c": 4.025}, "sites": [["Zr", "1a", 0, 0, 0], ["Ni", "1g", 0, 0.5, 0.5], ["Rh", "1f", 0.5, 0.5, 0], ["Pt", "1d", 0.5, 0, 0.5]], "relaxed_in": "r²SCAN", "starting_structure": "a calculated one from the Alexandria database"}, "ground_state": {"method": "r²SCAN", "program": "dft", "energy_above_hull_meV_per_atom": 0, "magnetic_order": "ferromagnetic"}, "notes_on_the_results": {"notes": ["The free electrons' plasma energy is 4.33 eV (3.9 along a, 4.5 along b and 4.6 along c). The plasmon is given for light polarised along c, where the crystal conducts best. That polarisation's ε₁ first rises through zero at 0.77 eV, but with an ε₂ of 26 that is too damped to count as a plasmon. The lowest zero that is sharp, or has little loss, is the plasmon at 13.57 eV.", "Up to 8 eV, the mean ε₂ of the transitions between bands has a local peak of 41 at 2.4 eV. For light polarised along c, the ε₂ of the transitions between bands is already over 1 at 0.3 eV, the lowest energy that is looked at, so no onset is given. A clear window, in which it stays under 1 just above the plasmon, is looked for only where the plasmon lies under 5 eV.", "At 633 nm, depending on the polarisation, it reflects 56% along a, 53% along b and 57% along c, a contrast of 5 points by the unrounded values.", "The absorption of a small sphere of it in water has no strong, clear peak between 0.5 and 5 eV, but rises to 53 μm² per μm³ by 5 eV. The sphere's plasmon needs ε₁ near −3.5 and a small ε₂.", "From 2.35 eV to 3.15 eV, ε₁ is negative for one polarisation and positive for another, and that is the widest of several such stretches. But to count as hyperbolic it has to be larger in size than ε₂ in both, and no such range is 0.05 eV wide. Within that stretch it comes nearest at 2.52 eV, where ε is 12 + 54i along a, 11 + 34i along b and −6.9 + 29i along c."]}, "run_times": {"this_property": ["r²SCAN single point with independent-particle optics (4 atoms, 3,456 k-points, 72 bands, k·p interpolation between the k-points, spin-polarised): 78 s on 16 vCPUs (AMD EPYC)."]}}